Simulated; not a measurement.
{"formula": "MnH2CPO6", "space_group": "C2/m", "property": "vacancy", "of": {"defect": "C vacancy", "charge": 0}, "method": {"name": "r²SCAN+U (U = 1.7 eV on Mn) supercell, relaxed in a fixed cell", "program": "dft", "known_error": ""}, "notes": ["It is in an antiferromagnetic supercell of 88 atoms that repeats every 10.4 Å.", "No start put an electron or a hole on a chosen atom, so a lower state in which one is trapped may have been missed.", "Only the neutral defect was calculated, though in a crystal with a gap a charged one may cost less.", "The remaining notes are on the crystal's structure and ground state.", "In our tests on oxides of divalent Mn or Ni, the gap in r²SCAN with a U was mostly too narrow, by up to 1.8 eV.", "r²SCAN+U can choose the wrong magnetic order, or give one to a crystal that really has none."], "caution": "Some of these results are doubtful; see the notes after them.", "values": {"formation_energy_with_its_atom_put_in_its_element_eV": 3.01, "the_same_with_no_atom_moved_eV": 8.46, "element_as": "graphite (space group P6_3/mmc)", "change_of_net_moment_muB": 0.0}, "structure": {"cell": {"a": 5.999, "b": 15.053, "c": 5.517, "beta": 111.87}, "sites": [["Mn", "4g", 0, 0.1922, 0], ["H", "8j", 0.2213, 0.4049, 0.3228], ["C", "4i", 0.103, 0, 0.9478], ["P", "4h", 0, 0.329, 0.5], ["O", "8j", 0.1114, 0.2758, 0.7503], ["O", "8j", 0.1787, 0.0744, 0.9106], ["O", "8j", 0.2084, 0.39, 0.4926]], "relaxed_in": "r²SCAN+U (U = 1.7 eV on Mn)", "starting_structure": "a measured one from the Crystallography Open Database"}, "ground_state": {"method": "r²SCAN+U", "program": "dft", "energy_above_hull_meV_per_atom": 25, "magnetic_order": "antiferromagnetic"}, "notes_on_the_results": {"notes": ["Relaxing moves the nearest atoms: 2 O by between 1.17 Å inwards and 0.11 Å outwards. The distances that shorten by 0.4 Å or more, to under 3.6 Å, are 1 C–O from 2.39 to 1.36 Å, 1 H–O from 1.64 to 1.03 Å, 1 O–O from 2.24 to 1.44 Å, 1 Mn–O from 4.23 to 3.16 Å, 1 O–O from 2.67 to 2.17 Å, 1 O–O from 3.49 to 2.27 Å and 18 more, which may include new bonds. Further out, 2 H move by 0.7 to 1.4 Å.", "The crystal's gap in r²SCAN+U is 3.31 eV, and the vacancy leaves no level deep in it, and no free electrons or holes.", "A learned potential (PET-OMat) gave DFT its first guess. It also pushed the atoms around this vacancy to look for other minima, and the lowest that it reached in that way led DFT to the same energy as another starting structure. A further starting structure for DFT had a new bond between two of the vacancy's anions. That gave no clearly lower form. Also relaxed: the same site from the undistorted crystal, 1.60 eV higher (its largest move is H's 0.98 Å and its shortest new contact is H–O at 0.99 Å); the same site from a starting structure with bonded anions, 1.93 eV higher (its largest move is H's 1.06 Å and its shortest new contact is H–O at 1.00 Å).", "The crystal lies above a mixture that has elemental C, so C's chemical potential in it may be above the element's, which would raise the energy by as much."]}, "run_times": {"this_property": ["The learned potential PET-OMat, relaxations of a supercell with a vacancy (87 atoms, 1 defect position): 5.2 min on 16 vCPUs (AMD EPYC).", "r²SCAN+U relaxation in a fixed cell, 5 runs (8 k-points, spin-polarised): from 45 s (87 atoms, 8 steps) to 1.7 min (87 atoms, 17 steps) on 16 vCPUs (AMD EPYC), summing to 5.7 min.", "r²SCAN+U single point, 5 runs (spin-polarised): from 7 s (44 atoms, 16 k-points) to 2.4 min (87 atoms, 24 k-points) on 16 vCPUs, summing to 4.0 min.", "Together these used 3.9 vCPU-hours.", "Its runs, timed or not, include those on the perfect crystal, but not any shared ones behind its element's energy."]}}